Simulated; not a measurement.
{"formula": "Sr2MnSnO6", "space_group": "Fm-3m", "property": "magnetic ordering temperature, exchange couplings and magnons", "method": {"name": "r²SCAN+U (U = 1.7 eV on Mn) fit to collinear orders' energies, with a classical Monte Carlo", "program": "The DFT code and UppASD 6.0.2", "known_error": "On oxides and fluorides with a U it was mostly too low, and came within a quarter of the measured ordering temperature for 7 of 9 in our first test but only 1 of 11 in a second, where it gave 0.1 to 2 times the measured one, and it was far too high for a ferromagnetic iodide."}, "notes": ["These values belong to the calculated collinear order, which may well not be the real one, and another order would have others.", "The couplings are from the energies of collinear orders, with the relaxed crystal held. 10 runs were made, in cells of up to 40 atoms. The k-meshes have 16 to 36 points.", "The model leaves out anisotropy, which can hold a collinear order against a small gain.", "The Curie–Weiss temperature is much rougher than an ordering temperature, and can have the wrong sign where couplings compete.", "A coupling's neighbours are the number of such pairs that an atom of its first site has, on average.", "With the same couplings, quantum spins S would have mean-field and Curie–Weiss temperatures (S + 1)/S times as large as these classical ones.", "With a U the couplings and magnons may still be too strong. Classical spins order too low, which can hide that in the temperature.", "The values leave out spin–orbit coupling.", "The remaining notes are on the crystal's structure and ground state.", "In our tests on oxides, the gap in r²SCAN with a U missed measured ones by 0.5 eV on average, and was about as often too wide as too narrow.", "r²SCAN+U can choose the wrong magnetic order, or give one to a crystal that really has none."], "caution": "Some of these results are doubtful; see the notes after them.", "structure": {"cell": {"a": 7.855}, "sites": [["Sr", "8c", 0.25, 0.25, 0.25], ["Mn", "4a", 0, 0, 0], ["Sn", "4b", 0.5, 0.5, 0.5], ["O", "24e", 0.2416, 0, 0]], "relaxed_in": "r²SCAN+U (U = 1.7 eV on Mn)", "starting_structure": "a calculated one from the Materials Project"}, "values": {"neel_temperature_K": null, "mean_field_temperature_K": null, "curie_weiss_temperature_K": -61, "model_keeps_the_order": false, "magnon_bandwidth_meV": null, "mean_spins_with_what_they_induce_μB": {"Mn": 3.0}, "chief_couplings": [{"pair": "Mn–Mn", "distance_Å": 5.55, "neighbours": 12, "spins": "67% opposed", "J_meV": -1.24}, {"pair": "Mn–Mn", "distance_Å": 7.86, "neighbours": 6, "spins": "parallel", "J_meV": -0.16}]}, "ground_state": {"method": "r²SCAN+U", "program": "dft", "energy_above_hull_meV_per_atom": 41, "magnetic_order": "antiferromagnetic"}, "notes_on_the_results": {"notes": ["They are fitted to E = −Σ J e·e over pairs of unit vectors, so a positive J favours parallel spins. There are 2 couplings, out to 7.9 Å, which take in those of longer bonds. The fit misses the energies by 0.06 meV per spin, where those energies span 10 meV per spin. One of the orders lies 0.42 meV per spin below the calculated order.", "All of one atom's couplings add up to: Mn +4.00 meV. In such a sum each counts as positive where it favours this order. In the model, parallel spins lie 9.9 meV per spin above this order, with the structure held.", "Cooled in UppASD, the model ends in another collinear order, 0.32 meV per spin below this order. That gain is 13.9% of the cooled state's energy. In that state the Mn–Mn pairs at 5.55 Å that are opposed in this order have a mean cosine of −0.50, and the Mn–Mn pairs at 5.55 Å that are parallel in this order have a mean cosine of 0.00.", "In a classical Monte Carlo (UppASD) the cooled state orders at 6.7 K, against 18 K in mean field. Since that state isn't the collinear order that was calculated, neither of its temperatures is given as a value."]}, "run_times": {"this_property": ["r²SCAN+U single point, 8 runs (spin-polarised): from 10 s (20 atoms, 32 k-points) to 45 s (40 atoms, 16 k-points) on 4 vCPUs (AMD EPYC), summing to 2.9 min.", "r²SCAN+U single point, 2 runs (40 atoms, 16 k-points, spin-polarised): 8 to 15 s each on 16 vCPUs (AMD EPYC).", "UppASD, classical Heisenberg Monte Carlo temperature scan with the model's ground state (2 spins and 18 couplings per cell, supercells of some thousands of spins): 23 s on 16 vCPUs (AMD EPYC).", "Together these used 24 vCPU-minutes."]}}